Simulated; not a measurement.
{"material": "amorphous In₂O₃", "defect": "Mo in place of In", "method": "These results are calculated by density functional theory, in the hybrid HSE06 unless a key names another functional. The film is modelled by 6 periodic cells, with no surface, which were chosen from 8 for a low energy and a wide gap. First the learned potential PET-MAD-S 1.6 quenched them from the melt at about 60 K/ps, with springs to keep hot anions from pairing. r²SCAN then aged each by keeping whichever of over 100 local disturbances lowered it, and r²SCAN+rVV10 relaxed it to zero stress. Plain r²SCAN then relaxed its atoms once more. Each site is a random In atom of a cell. The film only relaxes about the defect, and isn't melted or annealed with it, so an impurity that was there during growth may be bonded otherwise. Our plane-wave PAW DFT code relaxed each charge at fixed volume and spin, first in r²SCAN (500 eV) from distorted starts and from the neighbouring charges' structures, and then in HSE06 (450 eV) from the best of those, at the k-point (¼, ¼, ¼), with Γ too for the band edges. Spin–orbit coupling and zero-point motion are left out. Charged cells have Kumagai and Oba's correction, and vertical levels that of Gake et al., both in our own code, with the film's dielectric constants from perturbation theory in r²SCAN, at Γ in one to three of its cells.", "known_error": "In our tests, mostly on vacancies, H and main-group guests in oxides and nitrides, a site's thermodynamic level in HSE06 moved by 0.05 eV in VASP at the same structures (root mean square), by 0.2 in a cell four times as large, and by 0.2 with 60% more starts, which moved a mean of six sites by 0.1. Most hardly moved, and a few by 1 eV or more. Those starts moved HSE06's vertical levels by 0.4 eV, and formation energies in both HSE06 and r²SCAN by 0.2, apart from two sites in Si₃N₄. Where we compared them, HSE06's gaps of such cells lay from about 1.5 eV under measured ones (SiO₂ and AlN) to about 1 over (Nb₂O₅), so whether a level near an edge is in a real film's gap isn't settled.", "check_against_measurements": "In HSE06, eleven vertical levels in amorphous oxides were 0.9 eV from measured absorption, photoemission and detrapping energies (root mean square), which misses our bar of 0.6, though an absorption also has the attraction that these leave out. The error in a change was 1.2 eV, against 2.1 for predicting none. HSE06's thermodynamic levels in two silicate glasses failed against redox potentials in melts: under 80% of pairs were in order, and changes were worse than predicting none. A melt compensates each charge and these cells don't, and the errors follow the defect's charge, by about 1 eV for each unit.", "definitions": "A level is the Fermi level at which two relaxed charges are equal in energy, whatever barrier lies between them. A vertical level keeps the atoms of its first charge, and has no attraction between electron and hole. Each method's edges are its own highest filled and lowest empty levels of the same cell with nothing added. They can be tail states, and they and the film's own traps can lie on the miscoordinated atoms that a fast quench leaves. U is the level at which a charge gains an electron less that at which it loses one. It is given only at sites where every carrier is on or beside the defect, and the spin on the Mo changes in both steps with no bond between anions made or broken, so its mean needn't be the difference of the mean levels. A carrier counts as spread if under about half of it lies in a sphere of 15 atoms' volume. So small a cell can't hold a shallow, hydrogen-like state. A state with no unpaired electron is spin-restricted. Each method has its own state of each charge, which is the lowest that it found, except that one with a spread carrier has to be 0.7 eV lower to count, and one with a carrier trapped elsewhere 0.5 eV. Charges that weren't tried can be lower, as the film itself can trap further carriers. A bond is any contact within 0.45 Å of the covalent radii's sum that no third atom bridges at over 80°. Formation energies have the Fermi level at the method's own valence edge, and exchange atoms with bcc Mo and tetragonal In. They leave out what the glass itself gained, where undoing the defect shows a gain. If the Mo held all the change, its formal valence would be the charge plus 3. An atom's spin or share is that in its Voronoi cell.", "charges_tried": ["+3", "+2", "+1", "0", "−1"], "site": "5 of 6", "place_angstrom": [2.67, 9.39, 4.57], "bonds_of_the_In_that_was_there_in_r2scan": "O at 2.10, O at 2.12, O at 2.13, O at 2.17, O at 2.31 Å", "the_host_cells_atoms_by_number_of_bonds_in_r2scan": {"In": {"4": 1, "5": 16, "6": 25}, "O": {"3": 18, "4": 45}}, "structure_before_relaxing_made_from_the_r2scan_host": {"lattice_angstrom": [[11.082, 0.088, -0.515], [0.084, 11.219, 0.023], [-0.516, 0.017, 11.372]], "positions_angstrom": {"In1": [3.21, 7.1, 1.6], "In2": [7.76, 7.06, 2.15], "In3": [7.23, 2.77, 7.62], "In4": [1.59, 1.68, 11.07], "In5": [4.67, 5.06, 7.81], "In6": [4.17, 2.0, 8.85], "In7": [0.44, 5.51, 0.31], "In8": [4.69, 6.57, 4.82], "In9": [-0.03, 9.4, 11.03], "In10": [6.62, 4.74, 10.38], "In11": [10.27, 2.87, 4.94], "In12": [2.03, 4.19, 6.14], "In13": [7.79, 0.8, 4.27], "In14": [5.88, 9.59, 2.87], "In15": [7.46, 8.31, 5.59], "In16": [10.37, 0.81, 7.76], "In17": [8.93, 3.39, 1.87], "In18": [9.41, 5.43, 7.63], "In19": [0.04, 0.72, 2.55], "In20": [10.26, 8.63, 7.57], "In21": [7.61, 4.67, 4.9], "In22": [3.17, 10.27, 1.17], "In23": [5.38, -0.2, 6.3], "In24": [1.41, 6.4, 8.99], "In25": [2.42, 9.97, 8.76], "In26": [5.77, 4.24, 2.2], "In27": [1.27, 4.18, 2.99], "In28": [5.88, 1.47, 0.74], "In29": [9.35, 2.78, 10.25], "In30": [10.54, 6.9, 4.77], "In31": [8.58, 10.85, 1.21], "In32": [5.67, 8.15, 8.27], "In33": [0.11, 8.11, 2.44], "In34": [7.49, 10.87, 8.99], "In35": [10.71, 10.42, 4.84], "In36": [3.27, 1.39, 3.31], "In37": [5.89, 9.52, -0.27], "In38": [2.15, 0.8, 6.39], "In39": [2.9, 4.56, 11.06], "In40": [8.24, 7.45, 10.25], "In41": [4.92, 3.01, 5.35], "O42": [6.7, 10.21, 4.72], "O43": [1.82, 8.74, 1.4], "O44": [0.97, 8.45, 9.26], "O45": [10.6, 10.17, 0.95], "O46": [9.93, 4.34, 0.31], "O47": [9.5, 8.92, 5.66], "O48": [8.37, 2.82, 3.85], "O49": [9.68, 10.19, 8.94], "O50": [6.86, 9.66, 7.29], "O51": [3.96, 1.11, 5.29], "O52": [8.23, 4.2, 9.09], "O53": [4.55, 5.49, 1.16], "O54": [7.71, 6.32, 0.2], "O55": [0.66, 10.52, 7.33], "O56": [10.6, 7.63, -0.2], "O57": [1.55, 10.74, 10.7], "O58": [6.84, 0.37, 2.34], "O59": [4.86, 2.38, 2.39], "O60": [2.57, 0.8, 8.45], "O61": [7.72, 5.04, 2.74], "O62": [6.73, 0.17, 10.93], "O63": [2.75, 3.33, 4.2], "O64": [5.63, 3.45, 9.09], "O65": [1.21, 6.13, 2.27], "O66": [6.93, 8.95, 9.85], "O67": [3.42, 7.65, 3.67], "O68": [1.97, 0.9, 1.71], "O69": [6.42, 7.64, 3.71], "O70": [8.74, 7.32, 8.28], "O71": [9.57, 11.17, 3.2], "O72": [7.42, 9.04, 1.39], "O73": [0.33, 4.84, 4.98], "O74": [9.01, 3.77, 6.41], "O75": [10.92, 2.77, 2.84], "O76": [11.05, 2.01, 9.34], "O77": [1.33, 0.1, 4.44], "O78": [5.76, 7.34, 6.39], "O79": [4.69, 11.21, 0.14], "O80": [4.67, 8.66, 1.22], "O81": [0.08, 6.66, 7.31], "O82": [2.88, 4.98, 8.99], "O83": [5.43, 4.7, 4.19], "O84": [6.99, 3.3, 0.66], "O85": [9.53, 1.6, 0.71], "O86": [5.79, 12.0, 8.19], "O87": [5.74, 6.25, 9.14], "O88": [3.49, 2.55, 10.79], "O89": [9.59, 0.9, 5.74], "O90": [1.75, 3.68, 0.8], "O91": [9.65, 7.33, 2.91], "O92": [4.15, 9.03, 9.37], "O93": [0.89, 2.47, 6.62], "O94": [6.27, 4.3, 6.54], "O95": [0.7, 8.58, 4.52], "O96": [3.92, 10.51, 3.19], "O97": [3.43, 9.99, 6.46], "O98": [1.84, 6.4, 11.13], "O99": [6.57, 1.68, 5.75], "O100": [8.49, 1.46, 8.64], "O101": [3.35, 5.79, 6.27], "O102": [3.7, 3.16, 7.07], "O103": [-0.19, 5.17, 9.62], "O104": [8.58, 6.38, 5.56], "Mo105": [2.67, 9.39, 4.57]}}, "gap_in_hse06_ev": 2.21, "gap_in_r2scan_ev": 1.24, "levels": [{"charges": "+3/+2", "above_valence_edge_in_hse06_ev": 1.84, "below_conduction_edge_in_hse06_ev": 0.37, "above_valence_edge_in_r2scan_ev": 1.31}, {"charges": "+2/+1", "above_valence_edge_in_hse06_ev": null, "below_conduction_edge_in_hse06_ev": null, "notes_on_hse06": ["Here there is no value, as a carrier is spread over the cell at charge +1."]}, {"charges": "+1/0", "above_valence_edge_in_hse06_ev": null, "below_conduction_edge_in_hse06_ev": null, "notes_on_hse06": ["Here there is no value, as a carrier is spread over the cell at charge +1 and 0."]}, {"charges": "0/−1", "above_valence_edge_in_hse06_ev": null, "below_conduction_edge_in_hse06_ev": null, "notes_on_hse06": ["Here there is no value, as a carrier is spread over the cell at charge 0 and −1."]}], "vertical_levels": [{"from_charge": "+2", "to_charge": "+3", "above_valence_edge_in_hse06_ev": 0.74, "below_conduction_edge_in_hse06_ev": 1.47}], "states_in_hse06": [{"charge": "+3", "unpaired_electrons": 0, "lowest_of_the_charges_tried_at_fermi_levels": "below 1.84 eV", "formation_energy_in_r2scan_ev": -5.32, "correction_included_in_hse06_ev": 1.11, "bonds_of_the_added_Mo": "O at 1.68, O at 1.82, O at 1.83, O at 1.91, O at 2.16 Å", "unpaired_electrons_tried_in_either_method": [0], "starts": {"HSE06": 1, "r²SCAN": 6}, "largest_force_ev_per_angstrom": 0.046, "relaxed_positions_of_atoms_that_moved_over_0.15_angstrom": {"In1": [3.23, 7.0, 1.38], "In3": [7.32, 2.73, 7.46], "In4": [1.34, 1.77, 11.29], "In5": [4.6, 5.21, 7.83], "In7": [0.48, 5.35, 0.33], "In10": [6.49, 4.83, 10.4], "In12": [1.89, 4.29, 6.56], "In16": [10.45, 0.96, 7.73], "In18": [9.19, 5.45, 7.68], "In23": [5.5, 0.08, 6.39], "In24": [1.17, 6.45, 9.02], "In27": [1.37, 4.18, 3.11], "In30": [10.36, 6.77, 4.8], "In33": [0.11, 8.01, 2.3], "In38": [2.21, 1.01, 6.35], "In39": [3.05, 4.42, 10.79], "In41": [4.71, 3.13, 5.39], "O50": [6.77, 9.87, 7.36], "O51": [4.01, 0.99, 5.21], "O52": [7.96, 4.11, 9.07], "O53": [4.55, 5.4, 1.03], "O55": [0.82, 10.75, 7.36], "O59": [4.84, 2.35, 2.24], "O60": [3.41, 0.22, 7.87], "O63": [2.77, 3.16, 4.24], "O64": [4.82, 3.93, 9.56], "O70": [8.59, 7.36, 8.25], "O77": [1.43, -0.08, 4.5], "O78": [5.67, 7.55, 6.36], "O79": [4.81, 11.12, 0.29], "O81": [-0.09, 6.67, 7.3], "O82": [2.51, 5.02, 8.51], "O86": [6.04, 12.45, 8.25], "O88": [3.15, 2.34, 10.6], "O93": [0.76, 2.45, 6.78], "O94": [6.12, 4.26, 6.64], "O95": [0.87, 8.67, 4.34], "O96": [3.74, 10.33, 3.26], "O97": [3.16, 9.3, 5.94], "O98": [1.89, 6.18, 10.98], "O99": [6.54, 1.81, 5.61], "O101": [3.52, 5.53, 6.04], "O102": [3.48, 2.91, 7.07], "O103": [-0.41, 5.24, 9.66], "O104": [8.39, 6.4, 5.52], "Mo105": [2.6, 9.28, 4.36]}}, {"charge": "+2", "unpaired_electrons": 1, "carriers": "on or beside the defect", "lowest_of_the_charges_tried_at_fermi_levels": "above 1.84 eV", "formation_energy_in_r2scan_ev": -4.01, "correction_included_in_hse06_ev": 0.51, "bonds_of_the_added_Mo": "O at 1.68, O at 1.95, O at 1.98, O at 2.01, O at 2.10 Å", "atoms_with_most_spin": [{"atom": "Mo105", "spin": 0.8}], "unpaired_electrons_tried_in_either_method": [1], "starts": {"HSE06": 1, "r²SCAN": 7}, "largest_force_ev_per_angstrom": 0.04, "relaxed_positions_of_atoms_that_moved_over_0.15_angstrom": {"In3": [7.32, 2.72, 7.45], "In4": [1.34, 1.76, 11.3], "In5": [4.61, 5.21, 7.83], "In7": [0.46, 5.36, 0.36], "In12": [1.87, 4.3, 6.6], "In16": [10.44, 0.94, 7.72], "In18": [9.21, 5.45, 7.66], "In23": [5.51, 0.07, 6.38], "In24": [1.16, 6.45, 9.06], "In27": [1.38, 4.16, 3.12], "In38": [2.19, 1.0, 6.37], "In39": [3.03, 4.43, 10.82], "In41": [4.69, 3.14, 5.39], "O50": [6.76, 9.86, 7.37], "O52": [7.96, 4.09, 9.07], "O55": [0.81, 10.71, 7.36], "O59": [4.83, 2.33, 2.24], "O60": [3.37, 0.24, 7.92], "O63": [2.77, 3.12, 4.24], "O64": [4.82, 3.93, 9.57], "O68": [1.95, 0.77, 1.8], "O70": [8.59, 7.34, 8.26], "O77": [1.44, -0.09, 4.52], "O78": [5.69, 7.47, 6.36], "O79": [4.79, 11.12, 0.23], "O81": [-0.08, 6.67, 7.31], "O82": [2.51, 5.03, 8.54], "O86": [6.03, 12.44, 8.25], "O88": [3.13, 2.35, 10.61], "O93": [0.75, 2.44, 6.8], "O94": [6.12, 4.24, 6.65], "O96": [3.82, 10.35, 3.21], "O97": [3.27, 9.27, 5.99], "O98": [1.88, 6.19, 11.03], "O99": [6.54, 1.8, 5.61], "O101": [3.52, 5.49, 6.05], "O102": [3.47, 2.91, 7.09], "O103": [-0.42, 5.23, 9.67]}}, {"charge": "+1", "unpaired_electrons": 2, "carriers": "some spread over the cell", "bonds_of_the_added_Mo": "O at 1.68, O at 1.95, O at 1.97, O at 2.01, O at 2.09 Å", "atoms_with_most_spin": [{"atom": "Mo105", "spin": 0.81}, {"atom": "O67", "spin": 0.1, "from_the_added_atom_angstrom": 2.0, "bonds": "Mo at 1.97, In at 2.08, In at 2.25 Å"}], "other_minima": [{"uncorrected_energy_over_this_in_hse06_ev": 0.57, "unpaired_electrons": 0}], "unpaired_electrons_tried_in_either_method": [0, 2], "starts": {"HSE06": 4, "r²SCAN": 10}, "largest_force_ev_per_angstrom": 0.007, "relaxed_positions_of_atoms_that_moved_over_0.15_angstrom": {"In3": [7.32, 2.72, 7.45], "In4": [1.34, 1.76, 11.29], "In5": [4.61, 5.21, 7.83], "In7": [0.46, 5.36, 0.36], "In12": [1.87, 4.3, 6.6], "In16": [10.46, 0.95, 7.71], "In18": [9.21, 5.45, 7.66], "In23": [5.51, 0.06, 6.39], "In24": [1.17, 6.45, 9.06], "In27": [1.38, 4.16, 3.13], "In38": [2.2, 1.0, 6.37], "In39": [3.04, 4.43, 10.82], "In41": [4.69, 3.13, 5.39], "O50": [6.77, 9.85, 7.36], "O51": [4.01, 0.97, 5.26], "O52": [7.96, 4.1, 9.06], "O55": [0.82, 10.72, 7.36], "O59": [4.83, 2.34, 2.24], "O60": [3.39, 0.24, 7.92], "O63": [2.77, 3.12, 4.25], "O64": [4.82, 3.93, 9.57], "O68": [1.95, 0.77, 1.79], "O70": [8.59, 7.34, 8.26], "O77": [1.45, -0.09, 4.51], "O78": [5.69, 7.47, 6.36], "O79": [4.79, 11.11, 0.22], "O81": [-0.08, 6.66, 7.32], "O82": [2.51, 5.03, 8.54], "O86": [6.04, 12.43, 8.25], "O88": [3.15, 2.35, 10.62], "O93": [0.74, 2.44, 6.81], "O94": [6.11, 4.24, 6.65], "O96": [3.82, 10.35, 3.21], "O97": [3.26, 9.27, 5.99], "O98": [1.88, 6.19, 11.03], "O99": [6.54, 1.8, 5.61], "O101": [3.51, 5.5, 6.05], "O102": [3.47, 2.91, 7.09], "O103": [-0.42, 5.23, 9.67]}}, {"charge": "0", "unpaired_electrons": 1, "carriers": "some spread over the cell", "bonds_of_the_added_Mo": "O at 1.68, O at 1.95, O at 1.97, O at 2.01, O at 2.09 Å", "atoms_with_most_spin": [{"atom": "Mo105", "spin": 0.8}], "other_minima": [{"uncorrected_energy_over_this_in_hse06_ev": 0.46, "unpaired_electrons": 1}, {"uncorrected_energy_over_this_in_hse06_ev": 0.46, "unpaired_electrons": 3}], "unpaired_electrons_tried_in_either_method": [1, 3], "starts": {"HSE06": 5, "r²SCAN": 12}, "largest_force_ev_per_angstrom": 0.01, "relaxed_positions_of_atoms_that_moved_over_0.15_angstrom": {"In3": [7.33, 2.72, 7.45], "In4": [1.35, 1.77, 11.29], "In5": [4.61, 5.21, 7.83], "In7": [0.47, 5.37, 0.36], "In12": [1.87, 4.3, 6.6], "In16": [10.47, 0.97, 7.7], "In18": [9.22, 5.45, 7.66], "In23": [5.5, 0.06, 6.4], "In24": [1.17, 6.45, 9.06], "In27": [1.38, 4.17, 3.13], "In38": [2.21, 1.01, 6.37], "In39": [3.04, 4.44, 10.82], "In41": [4.7, 3.13, 5.39], "O50": [6.78, 9.85, 7.36], "O51": [4.01, 0.97, 5.25], "O52": [7.97, 4.1, 9.06], "O55": [0.83, 10.72, 7.35], "O59": [4.83, 2.34, 2.24], "O60": [3.41, 0.23, 7.9], "O63": [2.77, 3.13, 4.25], "O64": [4.83, 3.93, 9.56], "O68": [1.96, 0.77, 1.79], "O70": [8.59, 7.35, 8.26], "O77": [1.45, -0.08, 4.5], "O78": [5.69, 7.47, 6.36], "O79": [4.79, 11.12, 0.22], "O81": [-0.08, 6.66, 7.31], "O82": [2.51, 5.02, 8.55], "O86": [6.06, 12.44, 8.26], "O88": [3.16, 2.35, 10.63], "O93": [0.74, 2.44, 6.81], "O94": [6.12, 4.24, 6.65], "O95": [0.8, 8.63, 4.41], "O96": [3.82, 10.36, 3.21], "O97": [3.27, 9.27, 5.99], "O98": [1.89, 6.2, 11.03], "O99": [6.54, 1.8, 5.62], "O101": [3.5, 5.52, 6.06], "O102": [3.47, 2.91, 7.09], "O103": [-0.41, 5.23, 9.67]}}, {"charge": "−1", "unpaired_electrons": 2, "carriers": "some spread over the cell", "bonds_of_the_added_Mo": "O at 1.78, O at 1.99, O at 2.02, O at 2.05, O at 2.23 Å", "atoms_with_most_spin": [{"atom": "Mo105", "spin": 1.54}, {"atom": "O67", "spin": 0.11, "from_the_added_atom_angstrom": 2.0, "bonds": "Mo at 2.02, In at 2.03, In at 2.20 Å"}], "other_minima": [{"uncorrected_energy_over_this_in_hse06_ev": 0.07, "unpaired_electrons": 2}, {"uncorrected_energy_over_this_in_hse06_ev": 0.45, "unpaired_electrons": 4}, {"uncorrected_energy_over_this_in_hse06_ev": 1.0, "unpaired_electrons": 4}], "unpaired_electrons_tried_in_either_method": [0, 2, 4], "starts": {"HSE06": 5, "r²SCAN": 16}, "largest_force_ev_per_angstrom": 0.022, "relaxed_positions_of_atoms_that_moved_over_0.15_angstrom": {"In3": [7.37, 2.69, 7.44], "In4": [1.36, 1.79, 11.31], "In12": [1.95, 4.26, 6.6], "In16": [10.57, 1.24, 7.58], "In18": [9.22, 5.47, 7.66], "In20": [10.12, 8.69, 7.64], "In23": [5.57, 0.05, 6.3], "In24": [1.19, 6.46, 9.07], "In25": [2.29, 9.99, 8.92], "In27": [1.42, 4.18, 3.13], "In29": [9.19, 2.69, 10.24], "In37": [5.78, 9.29, -0.25], "In39": [3.05, 4.47, 10.85], "In40": [8.32, 7.7, 10.24], "In41": [4.77, 3.13, 5.4], "O44": [0.84, 8.5, 9.34], "O49": [9.41, 9.81, 9.3], "O50": [6.76, 9.84, 7.35], "O52": [7.98, 4.03, 9.07], "O54": [7.73, 6.48, 0.12], "O55": [0.6, 10.62, 7.48], "O60": [3.12, 0.42, 8.13], "O62": [6.89, 0.36, 10.92], "O63": [2.81, 3.18, 4.28], "O64": [4.87, 3.94, 9.65], "O70": [8.55, 7.34, 8.23], "O73": [0.42, 4.81, 5.17], "O76": [11.02, 2.19, 9.38], "O78": [5.7, 7.52, 6.32], "O79": [4.82, 11.08, 0.21], "O81": [-0.05, 6.75, 7.35], "O82": [2.49, 4.98, 8.61], "O86": [6.03, 12.42, 8.2], "O88": [3.22, 2.36, 10.73], "O92": [4.0, 8.92, 9.37], "O93": [0.85, 2.37, 6.78], "O97": [3.06, 9.71, 6.01], "O98": [1.88, 6.23, 11.07], "O99": [6.59, 1.81, 5.59], "O100": [8.67, 1.37, 8.5], "O101": [3.5, 5.6, 6.12], "O103": [-0.42, 5.27, 9.67], "Mo105": [2.55, 9.36, 4.35]}}]}